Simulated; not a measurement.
{"formula": "CuInZrSeS2", "space_group": "Cmcm", "property": "band gap under pressure", "method": {"name": "r²SCAN, from cells of slightly less and more volume with the shape and atoms relaxed, at 0 K", "program": "dft", "known_error": "In our tests of r²SCAN on nine mostly stiff crystals without moments, the gap's dE/d ln V was on average 1.0 eV from the measured one and its dE/dP 7 meV per GPa, though a soft crystal's error per GPa can be many times that."}, "notes": ["The remaining notes are on the crystal's structure and ground state.", "r²SCAN puts Cu's and Ag's filled d levels too high, so such a compound's gap is typically 0.6 to 1.1 eV too narrow, and can close."], "caution": "Some of these results are doubtful; see the notes after them.", "structure": {"cell": {"a": 3.74, "b": 14.302, "c": 10.024}, "sites": [["Cu", "4c", 0, 0.464, 0.25], ["In", "4c", 0, 0.7577, 0.25], ["Zr", "4a", 0, 0, 0], ["Se", "4c", 0, 0.0745, 0.25], ["S", "8f", 0, 0.3806, 0.0572]], "relaxed_in": "r²SCAN", "starting_structure": "a calculated one from the Open Quantum Materials Database"}, "values": {"gap_slope_with_pressure_meV_per_GPa": null, "gap_slope_with_log_volume_eV": null, "least_direct_gap_slope_with_log_volume_eV": null, "hydrostatic_bulk_modulus_GPa": 34.8}, "ground_state": {"method": "r²SCAN", "program": "dft", "energy_above_hull_meV_per_atom": 82, "band_gap_eV": 0.67, "magnetic_order": "none"}, "notes_on_the_results": {"notes": ["With 2% less and more volume (steps of 0.02 in ln V), and the shape and atoms relaxed, the pressure changes by +0.73 and −0.66 GPa, which is a bulk modulus of 34.8 GPa. Each 1% of volume changes a by 0.18%, b by 0.64% and c by 0.18%.", "The r²SCAN gap changes by −63 meV when squeezed and by −20 meV when stretched. Those make no single slope. The squeezed side alone gives a dE/d ln V of 3.14 eV and the stretched side −1.01, and neither counts as a result.", "The least direct gap changes by −105 meV when squeezed and by −23 meV when stretched. Those make no single slope. The squeezed side alone gives a dE/d ln V of 5.26 eV and the stretched side −1.17, and neither counts as a result.", "In this method a strain lowers the structure's energy, so it is mechanically unstable, and these results are for it with its symmetry kept."]}, "run_times": {"this_property": ["r²SCAN relaxation in a fixed cell, 6 runs (12 atoms, 144 k-points): from 10 s (1 step) to 18 s (5 steps) on 16 vCPUs (AMD EPYC), summing to 87 s.", "r²SCAN single point with band energies, 3 runs (12 atoms, bands at 26 k-points): from 17 s (96 k-points) to 20 s (120 k-points) on 4 vCPUs (AMD EPYC), summing to 54 s.", "Together these used 27 vCPU-minutes."]}}